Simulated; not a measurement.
{"formula": "Fe2RhPt6", "space_group": "C2/m", "property": "plasma frequency and Fermi velocity", "method": {"name": "r²SCAN", "program": "The DFT code and BoltzTraP2 26.3.1", "known_error": "In our tests on 28 metals, its plasma frequencies missed the measured ones by 13% in the median and were mostly too high, most of all in the magnets Fe and FeSn, at 1.7 and 2.6 times the measured."}, "notes": ["BoltzTraP2 interpolated the bands from 9419 irreducible k-points. The sums over the Fermi surface are at 300 K, without spin–orbit coupling. The plasma frequency is Drude's, unscreened. All electrons are taken to have one mean free path λ, which isn't calculated. Correlations that make electrons heavier are left out.", "These are the figures of the magnetic order that is given, and can change much with that order.", "The remaining notes are on the crystal's structure and ground state.", "r²SCAN puts the magnetic metals Cr, Fe and Co too low in energy beside many of their compounds, so one that has been made can seem unstable, most of all where that element is among its competing phases.", "The magnetic orders were compared without spin–orbit coupling, which is strong on Rh, and can change which is lowest.", "r²SCAN can give a metal moments that are too large, or that the real one lacks, and can choose the wrong order."], "values": {"plasma_frequency_eV": 3.88, "rms_fermi_velocity_1e5_m_per_s": 3.25, "resistivity_times_mean_free_path_1e-16_ohm_m2": 13.1, "lowest_plasma_frequency_eV": 3.79, "highest_plasma_frequency_eV": 3.96, "resistivity_times_mean_free_path_along_best_axis_1e-16_ohm_m2": 11.8, "resistivity_times_mean_free_path_along_worst_axis_1e-16_ohm_m2": 14.9, "spin_polarisation_of_current_percent": 36}, "structure": {"cell": {"a": 8.682, "b": 3.892, "c": 8.234, "beta": 108.88}, "sites": [["Fe", "4i", 0.335, 0, 0.7784], ["Rh", "2a", 0, 0, 0], ["Pt", "4i", 0.0051, 0, 0.6744], ["Pt", "4i", 0.3302, 0, 0.4448], ["Pt", "4i", 0.3342, 0, 0.1046]], "relaxed_in": "r²SCAN", "starting_structure": "a calculated one from the Alexandria database"}, "ground_state": {"method": "r²SCAN", "program": "dft", "energy_above_hull_meV_per_atom": 45, "magnetic_order": "ferromagnetic"}, "notes_on_the_results": {"notes": ["The plasma frequency is 3.96 eV at 11° from [10−1], 3.88 along b and 3.79 at 14° from [101], with a root mean square of 3.88.", "The resistivity times λ is 11.8 × 10⁻¹⁶ Ω m² along b, 13.0 at 11° from a and 14.9 at 11° from the normal to the ab plane, with a harmonic mean of 13.1.", "The mean plasma frequency is 3.20 eV for the majority spin and 2.19 eV for the minority spin, which add in squares. In these sums the two spins have 0.27 and 0.53 states per eV and atom, with root-mean-square velocities of 4.65 and 2.25 × 10⁵ m/s. With one relaxation time, the current's spin polarisation is 36%, in favour of the majority spin."]}, "run_times": {"this_property": ["r²SCAN single point with band energies, 41 runs (9 atoms, 810 k-points, spin-polarised): from 24 s (bands at 428 k-points) to 50 s (bands at 320 k-points) on 16 vCPUs (AMD EPYC), summing to 25 min.", "BoltzTraP2, band interpolation and Boltzmann transport, 3 runs (9 atoms): from 15 s (16 bands, 164 irreducible k-points) to 18 s (16 bands, 1,101 irreducible k-points) on 4 vCPUs, summing to 49 s.", "BoltzTraP2, band interpolation and Boltzmann transport, 2 runs (9 atoms, 16 bands): 42 s (3,494 irreducible k-points) and 4.3 min (9,419 irreducible k-points) on 32 vCPUs.", "Together these used 9.5 vCPU-hours."]}}